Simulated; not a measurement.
{"formula": "Ir2InSi", "space_group": "P2/m", "property": "orbital make-up of the electronic states", "method": {"name": "r²SCAN, with Löwdin's projections of the states", "program": "our DFT code", "known_error": "In our tests on 61 crystals, our DFT code and VASP agreed within 0.05 eV on a centre and 1 point on a share nine times in ten, but another choice of orbitals often changes a share by 10 to 60% of itself, and typically moves a centre by 0.1 eV, or by 0.3 for an early metal's d and 0.7 for a metal's p."}, "notes": ["Our DFT code projects the states on free atoms' orbitals, made orthogonal by Löwdin's method, and our own script averages over energy, so counts and shares are approximate.", "A shell's centre is the mean energy of the middle 80% of its filled states, over all its element's atoms, and its marks are the means around their 10% and 90% points. Its count includes its share of the bonds, so a formally empty shell has one too.", "Energies are from the Fermi level, and states are counted down to −12 eV, or −17 for In 5s, In 5p and Si 3p. A shell may have gaps between its marks, so its centre is a mean and needn't be a level. Weight in a distant band can pull a mark far out, and the centre too.", "Densities of states are of both spins, and are converged to about 5%, except beside narrow peaks and in dips. Those at the Fermi level are averaged over about 0.1 eV, so beside a steep edge they take in its tail.", "The rest of the states lies in shells that aren't named, such as most elements' outer s, or in no orbital, as between the atoms. Most metals' empty p shells aren't projected on, so their neighbours' counts and shares take in part of that weight.", "These states are calculated without spin–orbit coupling, which would split In 5p and Ir 5d."], "structure": {"cell": {"a": 2.921, "b": 2.897, "c": 7.248, "beta": 96.62}, "sites": [["Ir", "2m", 0.4216, 0, 0.3027], ["In", "1b", 0, 0.5, 0], ["Si", "1f", 0, 0.5, 0.5]], "relaxed_in": "r²SCAN", "starting_structure": "a calculated one from the Alexandria database"}, "values": {"filled_shells": {"Ir 5d": {"electrons_per_atom": 8.1, "centre_eV": -3.45, "lower_mark_eV": -6.5, "upper_mark_eV": -1.3}, "In 5s": {"electrons_per_atom": 1.0, "centre_eV": -6.98, "lower_mark_eV": -9.8, "upper_mark_eV": -2.5}, "In 5p": {"electrons_per_atom": 2.1, "centre_eV": -4.56, "lower_mark_eV": -8.9, "upper_mark_eV": -1.3}, "Si 3p": {"electrons_per_atom": 2.7, "centre_eV": -5.87, "lower_mark_eV": -9.7, "upper_mark_eV": -2.0}}, "states_at_the_fermi_level_per_eV_per_atom": 0.19, "mean_states_per_eV_per_atom_in_ranges_from_the_fermi_level": {"−1.5 to 0 eV": 0.51, "−0.3 to 0 eV": 0.21, "0 to 0.3 eV": 0.18, "0 to 1.5 eV": 0.32}, "shares_at_the_fermi_level_percent": {"Ir 5d": 50, "In 5p": 17, "Si 3p": 12, "In 5s": 4, "the rest": 17}, "states_at_the_fermi_level_per_eV_per_atom_of_its_element": {"Ir 5d": 0.19, "In 5s": 0.032, "In 5p": 0.13, "Si 3p": 0.089}}, "ground_state": {"method": "r²SCAN", "program": "our DFT code", "energy_above_hull_meV_per_atom": 101, "magnetic_order": "none"}, "notes_on_the_results": {"notes": ["Within 1.5 eV of the Fermi level the density of states, per eV and atom and averaged over about 0.1 eV, is highest (1.00) at the lower end of that range. Within 1.5 eV of the Fermi level it is lowest (0.16) at +0.55 eV."]}, "run_times": {"this_property": ["Our DFT code, r²SCAN single point with density of states (4 atoms, 720 k-points, 4,761-point k-mesh for the density of states): 8 s on 16 vCPUs (AMD EPYC)."]}}